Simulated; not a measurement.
{"formula": "Sr6Pt(CN2)2N3", "space_group": "P2_12_12", "property": "electric field gradients and quadrupole couplings", "method": {"name": "r²SCAN", "program": "dft", "known_error": "In our tests on 74 crystals, none a known magnet or with a U, 83 quadrupole couplings lay typically 10% from the measured ones, but small ones can be far off, and in four salts with nearly degenerate d orbitals Fe's Mössbauer splittings were mostly 1.6 to 3 times too large."}, "notes": ["The gradients are for atoms at rest. Vzz is the tensor's principal value of largest size. A coupling is the size of eQVzz/h, for the isotope's tabulated quadrupole moment Q (Stone, IAEA, INDC(NDS)-0833, 2021). A site's number counts its element's sites in the structure's order.", "Spin–orbit coupling is left out, which can move the gradients at and beside Pt. In our tests it moved some heavy elements' by next to nothing, and Bi's in Bi₂Se₃ by over half.", "The remaining notes are on the crystal's structure and ground state.", "r²SCAN can choose the wrong magnetic order, or give one to a crystal that really has none."], "caution": "Some of these results are doubtful; see the notes after them.", "values": {"sites": {"Sr1": {"Vzz_1e21_V_per_m2": 4.3, "asymmetry": 1.0, "isotope": "87Sr", "quadrupole_coupling_size_MHz": 31.7, "highest_NQR_line_MHz": 4.84}, "Sr2": {"Vzz_1e21_V_per_m2": 7.4, "asymmetry": 0.28, "isotope": "87Sr", "quadrupole_coupling_size_MHz": 54.6, "highest_NQR_line_MHz": 9.04}, "Sr3": {"Vzz_1e21_V_per_m2": -3.69, "asymmetry": 0.63, "isotope": "87Sr", "quadrupole_coupling_size_MHz": 27.2, "highest_NQR_line_MHz": 4.38}, "Pt": {"Vzz_1e21_V_per_m2": null}, "C": {"Vzz_1e21_V_per_m2": -3.81, "asymmetry": 0.04}, "N1": {"Vzz_1e21_V_per_m2": 0.6, "asymmetry": 0.7, "Vzz_axis": "at 52° to its shortest bond (to Sr)", "isotope": "14N", "quadrupole_coupling_size_MHz": 0.295, "highest_NQR_line_MHz": 0.272}, "N2": {"Vzz_1e21_V_per_m2": 1.08, "asymmetry": 0.88, "Vzz_axis": "at 27° to its shortest bond (to C)", "isotope": "14N", "quadrupole_coupling_size_MHz": 0.534, "highest_NQR_line_MHz": 0.518}, "N3": {"Vzz_1e21_V_per_m2": 1.21, "asymmetry": 0.64, "Vzz_axis": "at 14° to its shortest bond (to C)", "isotope": "14N", "quadrupole_coupling_size_MHz": 0.599, "highest_NQR_line_MHz": 0.545}, "N4": {"Vzz_1e21_V_per_m2": -4.18, "asymmetry": 0.72, "isotope": "14N", "quadrupole_coupling_size_MHz": 2.06, "highest_NQR_line_MHz": 1.92}}}, "structure": {"cell": {"a": 9.993, "b": 14.636, "c": 3.845}, "sites": [["Sr", "4c", 0.0684, 0.3893, 0.4468], ["Sr", "4c", 0.1, 0.8344, -0.0082], ["Sr", "4c", 0.2439, 0.556, 0.9468], ["Pt", "2a", 0, 0, 0.5201], ["C", "4c", 0.2254, 0.2183, 0.6763], ["N", "2b", 0, 0.5, 0.9404], ["N", "4c", 0.1304, 0.2442, 0.8541], ["N", "4c", 0.1717, 0.6931, 0.4735], ["N", "4c", 0.1818, 0.9413, 0.5246]], "relaxed_in": "r²SCAN", "starting_structure": "a guess, made by putting other elements into another crystal's structure, and relaxing or resizing it with learned potentials"}, "ground_state": {"method": "r²SCAN", "program": "dft", "energy_above_hull_meV_per_atom": 0, "magnetic_order": "antiferromagnetic", "kind_of_order_is_decided_in_this_method": false}, "notes_on_the_results": {"notes": ["In 10²¹ V/m², Vzz comes out as −62.8 (asymmetry 0.57) at Pt. That isn't given as a value, since it's what is left of large parts that cancel, on which our codes have disagreed.", "By Löwdin's projections, N2's p orbital along the axis of Vzz holds 1.33 electrons, and the two across it 1.37 each on average; N3's p orbital along the axis of Vzz holds 1.32 electrons, and the two across it 1.38 each on average; N4's p orbital along the axis of Vzz holds 1.51 electrons, and the two across it 1.34 each on average. These counts move charge from anions to cations, so they compare only between sites with like neighbours, and to about 0.03 electron. In our tests an imbalance of under 0.2 electron followed the gradient poorly.", "The gradients are those of the magnetic state, whose order, uneven filling of the orbitals or slight distortion can give a site a gradient or an asymmetry that the structure's symmetry forbids. Where it makes a site's atoms differ, the largest is given. Vzz runs from −4.18 to −2.38 at N4 and from +6.92 to +7.40 at Sr2. An NQR line leaves out the hyperfine field of that order, which would split it.", "Where the asymmetry is near 1, Vzz's sign and axis say little.", "The remaining notes are on the crystal's structure and ground state.", "The magnetic order is undecided, since the lowest states are too close to rank with confidence.", "In its magnetic order, a distortion shifts atoms by up to 0.02 Å, which is averaged out in the structure that is given.", "The ground state's band edges weren't searched for again with spin–orbit coupling, so its gap with that may be too wide.", "In r²SCAN, a gap as narrow as this crystal's is often half the real one, or less."]}, "run_times": {"this_property": ["r²SCAN single point with electric field gradients (64 atoms, 80 k-points, spin-polarised): 18 min on 16 vCPUs (AMD EPYC).", "r²SCAN single point (64 atoms, 80 k-points, spin-polarised): 23 min on 16 vCPUs (AMD EPYC).", "Together these used 11 vCPU-hours."]}}